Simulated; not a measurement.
{"property": "binding energies and charge levels of a defect pair", "host": "In₀.₅Ga₀.₅As, with In and Ga in alternate (001) planes (the real alloy is mostly random)", "formula": "InGaAs2", "space_group": "P-4m2", "defect": "Si on a site of Ga next to a vacancy of In", "symbol": "Si_Ga–v_In", "method": "The defects' values and the gaps are calculated by DFT, and not measured. The main ones are the hybrid HSE06's, with r²SCAN's beside them where those were obtained. The program is the DFT code (and for some runs version 0.2.0), a plane-wave PAW code, at 420 eV, with one mean-value k-point in each supercell. In every functional the cell is held at r²SCAN's lattice, and the host's sites and the distances between them are r²SCAN's. At each charge r²SCAN relaxed many starts in the small cell (sites, bonds made or broken, spins and random moves), and the best of those in the main cell. HSE06 then relaxed the best few at the charges that might be stable, with further starts where a carrier might settle on one atom. In the main cell the lowest states' energies add r²SCAN's change from that k-point to a 2×2×2 mesh. Charged cells have Kumagai and Oba's correction (Phys. Rev. B 89, 195205), by our own code, with the static permittivity. Band edges are the perfect crystal's in the same functional, a hybrid's from a coarse mesh plus r²SCAN's change to a fine one, and they aren't shifted to the measured gap. As a check of the size, r²SCAN's lowest structures were relaxed again in the large cell. There is no spin–orbit coupling, dispersion term or vibrational energy. Each run's spin is collinear and fixed. Open shells with no net spin were tried only on dangling bonds in a covalent crystal, or where some moments had turned over by themselves. Holes on separate anions were mostly tried only with parallel spins, so their net spin is undecided.", "known_error": "Against 60 measured levels of pairs, most of them in Si and none a deep one in an oxide, this method's HSE06 missed by 0.09 eV on average and by at most 0.42, so close levels or spins may be in the wrong order, and 14 of the 60 came out metastable or at or beyond a band's edge. Against 18 measured binding energies HSE06 missed by 0.21 eV on average and by at most 0.74, nearly always binding too strongly. Other functionals' values weren't checked against measurements. Levels in wide-gap oxides and nitrides are probably less sure, since they move with the share of exact exchange. The large cell moved about 95% of r²SCAN's levels and bindings by 0.09 eV or less, though it tends to move a layered host's further. Searching 61 defects again, with three times the random moves, found a lower state in HSE06 for 5 of them, by 0.2 to 0.5 eV, and at 7 of 183 stable charges.", "definitions": "The two parts are nearest neighbours of their kinds of site, and an interstitial lies beside its partner or on an atom beside it. A binding energy is the separate parts' energy less the pair's, so it's positive where they attract. At a fixed charge the parts share it in the cheapest way that their counted states allow, which may leave a hole (h⁺) or an electron (e⁻) to the crystal. At a given Fermi level each has its own stable charge, and electrons come and go at that level. A neutral defect is the lowest of its neutral state and its charged ones with their carriers given to the crystal, at the band's edge or self-trapped. Each charge has the lowest sites, shape and spin that were found for it, so a level may join states on unlike sites. Levels are thermodynamic. Stable charges, structures and unlabelled values are HSE06's. A level at or just beyond an edge is of a localised state, and may lie inside the real gap, above all where HSE06's is too narrow. Another functional's values are for the same charges, from its own valence band, and may lie outside its own gap. They're left out where no such state was obtained in it, or its lowest isn't counted. A state isn't counted if a carrier has over 30% of its weight spread on the far half of the atoms, so shallow, hydrogen-like levels are missing, and such a donor or acceptor shows as charged across the gap. Nor is one in which the host breaks down at an extreme charge, by joining its anions with more holes than the parts bring or by further atoms leaving their sites, though most that have a milder charge's shape do count, as do most pairs with v_O at +2. Such states weren't searched in full. A state's energy is its cell's less the perfect cell's, with its electrons exchanged at the valence band's top and no reservoir for its atoms. Its nearest atoms are in Å from its middle. An atom's moment is the spin in its share of the cell, which can be a neighbour's dangling bond's. A small v is a vacancy.", "notes_with_values_in_HSE06_unless_they_name_another_method": ["Some of these results are doubtful; see the notes after them."], "band_gap_eV": {"HSE06": 0.63, "r2SCAN": 0.29}, "binding_energies": {"at_fixed_charge": [{"reaction": "Si_Ga(+1) + v_In(-1) → Si_Ga–v_In(0)", "binding_eV": {"HSE06": 0.43, "r2SCAN": 0.41, "r2SCAN_in_the_large_cell": 0.38}}, {"reaction": "Si_Ga(+1) + v_In(-2) → Si_Ga–v_In(-1)", "binding_eV": {"HSE06": 0.66, "r2SCAN": 0.64, "r2SCAN_in_the_large_cell": 0.63}}, {"reaction": "Si_Ga(+1) + v_In(-2) + e⁻ → Si_Ga–v_In(-2)", "binding_eV": {"HSE06": 0.81}}], "by_fermi_level_in_HSE06": [{"fermi_level": "the valence band's top", "reaction": "Si_Ga(+1) + v_In(0) + e⁻ → Si_Ga–v_In(0)", "binding_eV": {"HSE06": 0.36}}, {"fermi_level": "mid-gap", "reaction": "Si_Ga(+1) + v_In(-1) + e⁻ → Si_Ga–v_In(-1)", "binding_eV": {"HSE06": 0.52}}, {"fermi_level": "the conduction band's bottom", "reaction": "Si_Ga(+1) + v_In(-2) + e⁻ → Si_Ga–v_In(-2)", "binding_eV": {"HSE06": 0.81}}], "between_neutral_defects_in_HSE06": {"binding_eV": {"HSE06": 0.99}, "with_their_carriers_in_the_crystal": ["Si_Ga(+1)"]}}, "stable_charges_in_HSE06": [0, -1, -2], "charge_transition_levels": [{"transition": "(0/-1)", "above_valence_band_eV": {"HSE06": 0.23, "r2SCAN": 0.08, "r2SCAN_in_the_large_cell": 0.08}, "below_conduction_band_in_HSE06_eV": 0.4}, {"transition": "(-1/-2)", "above_valence_band_eV": {"HSE06": 0.48, "r2SCAN": 0.34, "r2SCAN_in_the_large_cell": 0.34}, "below_conduction_band_in_HSE06_eV": 0.15}], "levels_at_or_just_beyond_an_edge_in_HSE06": [{"transition": "(+1/0)", "above_valence_band_eV": {"HSE06": -0.08}, "below_conduction_band_in_HSE06_eV": 0.71}], "parts_alone": {"Si_Ga": {"stable_charges_in_HSE06": [1], "charge_transition_levels": []}, "v_In": {"stable_charges_in_HSE06": [0, -1, -2], "charge_transition_levels": [{"transition": "(0/-1)", "above_valence_band_eV": {"HSE06": 0.07}, "below_conduction_band_in_HSE06_eV": 0.56}, {"transition": "(-1/-2)", "above_valence_band_eV": {"HSE06": 0.46, "r2SCAN": 0.32, "r2SCAN_in_the_large_cell": 0.33}, "below_conduction_band_in_HSE06_eV": 0.17}], "levels_at_or_just_beyond_an_edge_in_HSE06": [{"transition": "(-2/-3)", "above_valence_band_eV": {"HSE06": 0.65, "r2SCAN": 0.5, "r2SCAN_in_the_large_cell": 0.5}, "below_conduction_band_in_HSE06_eV": -0.02}]}}, "states": [{"method": "HSE06, with r²SCAN's change to the finer mesh in its energy", "charge": 1, "stable_for_fermi_levels_eV": null, "net_spin_μB": 1, "structure": "One Si lies on a 4-fold site of Ga, with 4 As at 2.38 to 2.42 Å. A 4-fold site of In is empty, 4.14 Å from the Si. Its largest moments, in μB, are 0.60 on As.", "energy_eV": {"HSE06": 8752.988}, "of_which_Kumagai_Oba_correction_eV": -0.013}, {"method": "HSE06, with r²SCAN's change to the finer mesh in its energy", "charge": 0, "stable_for_fermi_levels_eV": [0.0, 0.23], "net_spin_μB": 2, "structure": "One Si lies on a 4-fold site of Ga, with 4 As at 2.38 to 2.42 Å. A 4-fold site of In is empty, 4.13 Å from the Si. Its largest moments, in μB, are 0.58 on As, 0.31 on As and 0.30 on As.", "energy_eV": {"HSE06": 8752.905}, "of_which_Kumagai_Oba_correction_eV": 0, "nearest_atoms": ["Si 1.00 1.04 1.47", "As 0.71 -1.06 -2.99", "As -2.74 -1.06 -2.98", "As -0.88 0.68 0.06", "As 1.08 3.04 2.83", "As 1.09 -0.95 2.84", "As 3.04 1.02 0.17", "As -1.01 -3.00 0.10"]}, {"method": "HSE06, with r²SCAN's change to the finer mesh in its energy", "charge": -1, "stable_for_fermi_levels_eV": [0.23, 0.48], "net_spin_μB": 1, "structure": "One Si lies on a 4-fold site of Ga, with 4 As at 2.37 to 2.42 Å. A 4-fold site of In is empty, 4.14 Å from the Si. Its largest moments, in μB, are 0.29 on As and 0.28 on As.", "energy_eV": {"HSE06": 8753.131}, "of_which_Kumagai_Oba_correction_eV": 0.159, "nearest_atoms": ["Si 1.00 -1.05 1.48", "As -1.02 2.78 -0.09", "As 0.70 1.06 -3.00", "As -2.72 1.06 -2.99", "As -0.87 -0.73 0.05", "As 1.08 -3.05 2.84", "As 1.08 0.97 2.80", "As 3.03 -1.01 0.16"], "next_state_found": {"method": "HSE06, with r²SCAN's change to the finer mesh in its energy", "higher_by_eV": {"HSE06": 0.06}, "net_spin_μB": 1, "structure": "One Si lies on a 4-fold site of Ga, with 4 As at 2.39 to 2.42 Å. A 4-fold site of In is empty, 4.11 Å from the Si. Its largest moments, in μB, are 0.59 on As."}}, {"method": "HSE06, with r²SCAN's change to the finer mesh in its energy", "charge": -2, "stable_for_fermi_levels_eV": [0.48, 0.63], "net_spin_μB": 0, "structure": "One Si lies on a 4-fold site of Ga, with 4 As at 2.38 to 2.43 Å. A 4-fold site of In is empty, 4.11 Å from the Si.", "energy_eV": {"HSE06": 8753.609}, "of_which_Kumagai_Oba_correction_eV": 0.462, "nearest_atoms": ["Si 1.00 1.04 1.46", "As -1.02 -2.76 -0.06", "As 0.71 -1.04 -2.88", "As -2.74 -1.04 -2.87", "As -0.87 0.72 0.03", "As 1.08 -0.97 2.81", "As 1.08 3.04 2.83", "As 3.05 1.01 0.16"]}], "search": {"charges_tried": [-4, -3, -2, -1, 0, 1, 2, 3, 4], "r2SCAN_relaxations_in_the_small_cell": 389, "r2SCAN_relaxations_in_the_main_cell": 78, "HSE06_relaxations": 6}, "host_crystal": {"lattice": "relaxed in r²SCAN", "primitive_cell_Å": ["4.1527 0.0000 0.0000", "0.0000 4.1527 0.0000", "0.0000 0.0000 5.9236"], "atoms_Å": ["In 0.0000 0.0000 0.0000", "Ga 2.0764 2.0764 2.9618", "As 0.0000 2.0764 1.5987", "As 2.0764 0.0000 4.3249"], "static_permittivity_in_r2SCAN_xx_yy_zz": [13.7, 13.7, 13.3], "supercells": {"small": {"atoms": 64, "nearest_image_Å": 11.7}, "main": {"atoms": 216, "nearest_image_Å": 17.6, "matrix": [[3, -3, 0], [3, 3, 0], [0, 0, 3]], "k_point": [0.23, -0.23, -0.25]}, "large": {"atoms": 408, "nearest_image_Å": 24.2}}}, "notes_on_the_results": {"notes_with_values_in_HSE06_unless_they_name_another_method": ["Si_Ga–v_In(+1) is metastable: in r²SCAN the same atoms are 0.13 eV lower as another defect, which isn't counted and wasn't itself searched. There: One Ga lies on a 4-fold site of In, with 4 As at 2.46 to 2.51 Å. One Si lies on a 4-fold site of Ga, with 4 As at 2.39 to 2.45 Å. One In lies on a 4-fold site of Ga, with 4 As at 2.63 to 2.67 Å. A 4-fold site of In is empty, 4.13 Å from the Si. Its largest moments, in μB, are 0.45 on As, 0.13 on As and 0.12 on As.", "Si_Ga–v_In(-1) is metastable: in r²SCAN the same atoms are 0.14 eV lower as another defect, which isn't counted and wasn't itself searched. There: One Si lies on a 4-fold site of In, with 4 As at 2.36 to 2.44 Å. A 4-fold site of Ga is empty, 4.17 Å from the Si. Its largest moments, in μB, are 0.27 on As.", "Si_Ga–v_In(-2) is metastable: in r²SCAN the same atoms are 0.27 eV lower as another defect, which isn't counted and wasn't itself searched. There: One Si lies on a 4-fold site of In, with 4 As at 2.36 to 2.44 Å. A 4-fold site of Ga is empty, 4.17 Å from the Si.", "In r²SCAN, at some Fermi levels, the atoms of Si_Ga–v_In are lower as another defect of charge -2, which isn't counted. There: One Si lies on a 4-fold site of In, with 4 As at 2.36 to 2.44 Å. A 4-fold site of Ga is empty, 4.17 Å from the Si.", "In r²SCAN, at some Fermi levels, the atoms of v_In are lower as another defect of charge +1, which isn't counted. There: One As lies on a 4-fold site of In, with 3 As at 2.48 to 2.54 Å. A 4-fold site of As is empty, 2.52 Å from the As. Of the host's other atoms, these have drawn together: In–Ga from 4.17 to 3.00 Å."]}, "run_times": ["search of many r²SCAN relaxations, four at a time, in the small cell, 14 runs (63 to 64 atoms): 1,177 to 3,145 s each on 16 vCPUs (AMD EPYC).", "r²SCAN relaxation, in the main cell, 79 runs: 7 to 21 s each on one H100.", "HSE06 band edges, in the primitive cell (4 atoms): 13 s on 32 vCPUs (AMD EPYC).", "r²SCAN band edges, in the primitive cell, 2 runs (4 atoms): 5 to 14 s each on 32 vCPUs (AMD EPYC).", "HSE06 relaxation, in the main cell, 7 runs: 20 to 67 s each on one H100.", "r²SCAN single point, in the main cell on 2×2×2 k-points, 15 runs: 12 to 22 s each on one H100.", "r²SCAN single point, in the main cell, 6 runs: 6 to 9 s each on one H100.", "r²SCAN relaxation, in the large cell, 4 runs: 15 to 36 s each on one H100."]}